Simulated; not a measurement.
{"fragment": "Al(C2H5)2Cp", "formula": "AlC9H15", "abbreviations": {"Cp": "cyclopentadienyl, C5H5"}, "face": "θ-CuAl₂(101)", "about": "Part of a network of reactions for the thermal atomic layer deposition of CuAl2 on itself. The slab was cut from the crystal at rev-vdW-DF2's lattice (a = 6.044, c = 4.870 Å), and is 6.3 Å thick, with its lowest 42% of atoms held and Al and Cu outermost. In rev-vdW-DF2 its surface energy is 20% above that of the lowest face that was tried, (001), at chemical potentials midway between those of the film's equilibria with its two neighbouring solids. In rev-vdW-DF2's tests of this slab with Cl, CO and an adatom, a finer k-mesh than the energies' moved an energy of adsorption by up to 0.03 eV (2.5%), a wider cell (where the site was the same) by 0.01 eV (1.1%), and more held layers by 0.11 eV (10.4%), where the percentages are of those energies' mean size. By rev-vdW-DF2's static energies this ending would take up more Al even at the film's Al-poor limit, so a lone fragment here binds to a face that would probably be partly covered. The film is taken to be this form of the crystal, though it may grow in another, or be amorphous.", "method": "Plane-wave PAW DFT. rev-vdW-DF2 made the structures and vibrations, from starts that learned potentials proposed, and r²SCAN+rVV10, optB88-vdW and RPBE are single points on those structures. optB88-vdW is close kin to rev-vdW-DF2, so their agreement shows little, and RPBE has no dispersion, so it binds large fragments too weakly. A star marks what is adsorbed. Each fragment is alone in its cell on a clean face, where a film that grows is crowded and rough. Energies are electronic, with no zero-point energy unless they say so. The slab is Al64Cu32, with its lowest 40 atoms held, in a cell of 1.88 nm² by 25 Å, with a dipole correction. Its k-mesh is 2×2 shifted for structures and 2×2 shifted for energies, which are extrapolated from a Gaussian smearing of 0.2 eV. Each energy had a search for lower electronic states. rev-vdW-DF2's also tested for a magnet, and the other methods have spin only where it found one. Free molecules and solids were relaxed in rev-vdW-DF2 too, in cells and meshes of their own, and each method has one cutoff for them and the slab. Atoms count as bonded within 1.22 times the sum of their covalent radii plus 0.1 Å, and hollows of different stacking aren't told apart. Wavenumbers are with the slab held still, so by the reduced mass the stretch of a bond to one of its atoms is too low, by up to about half where that atom is much the lighter.", "search": "The learned potential PET-MAD relaxed 112 starts, which were made by docking it at random sites. It then tried 96 changes to the lowest. Another learned potential relaxed 144 more starts. DFT relaxed 4 of the proposed structures.", "known_errors": ["Against 9 binding energies of H, O and small molecules on Ru, Rh and Ir, derived from measurements, the mean absolute error was 0.33 eV (29% of the mean size) in rev-vdW-DF2, 0.49 (43%) in r²SCAN+rVV10, 0.33 (29%) in optB88-vdW and 0.29 (25%) in RPBE. In rev-vdW-DF2, all of them were too strong. RPBE's error is mostly that of NH₃ and two alkanes, which it binds too weakly or not at all. In rev-vdW-DF2, 7 differences between them of over 0.2 eV (0.61 on average) were 25% off, and 100% had the right sign. So rev-vdW-DF2 missed our pass mark (0.2 eV and 25%, with differences under 50% off and 85% right in sign). Trends between faces are barely tested. No measured case had a halogen, a precursor or a large ligand, or was on Mo or a compound.", "In all 26 whole reactions that were checked against tabulated enthalpies (of metal halides, carbonyls and RuO₄), all four methods put the way from the gaseous precursor to the film too far uphill, by a mean 1.6 to 1.9 eV a molecule (47% to 57% of the mean size). Their spread doesn't show this error, and how it's shared among the steps is unknown.", "A random 75 early fragments were searched again, about three times as hard and from another seed. In rev-vdW-DF2 that found a state over 0.1 eV lower (3% of a mean formation energy) in 6 of them, by at most 0.8 eV. The larger ones among them had had about 50 to 65 starts on PET-MAD, where later ones have 112."], "first_starts_that_became_something_else_on_PET-MAD": {"Al(C2H5)(Cp)* + C2H5*": 9, "Al(cyclo[CH(CH3)CHCHCHCHCH])(C2H5)* + H*": 1, "Al(CH3CH2CHCHCHCHCH)(C2H5)*": 1}, "adsorption_energy_eV": {"reaction": "Al(C2H5)2Cp(g) → Al(C2H5)2(Cp)*", "rev-vdW-DF2": -1.35, "r²SCAN+rVV10": -1.56, "optB88-vdW": -1.44, "RPBE": 0.06, "range": "1.62 eV, 147% of their mean size (0.21 eV without RPBE)", "signs": "differ, but only by RPBE's"}, "formation_energy_eV": {"reaction": "Al(solid) + 9 CH4(g) → Al(C2H5)2(Cp)* + 10.5 H2(g)", "rev-vdW-DF2": 7.28, "r²SCAN+rVV10": 8.11, "optB88-vdW": 6.98, "RPBE": 9.8, "range": "2.82 eV, 35% of their mean size (1.13 eV without RPBE)", "signs": "agree"}, "desorption": {"about": "Whole, by detailed balance with an ideal gas, assuming that every collision sticks with no barrier, on 15 sites a nm². It may react sooner. The adsorbate's atoms vibrate harmonically on a rigid slab, with imaginary modes and those under 50 cm⁻¹ raised to that, which understates the entropy of what is loosely bound.", "°C": [200, 300, 400], "rev-vdW-DF2_zero_point_change_on_adsorbing_eV": -0.03, "free_energy_of_adsorption_at_10_Pa_eV": {"rev-vdW-DF2": [0.01, 0.29, 0.56], "r²SCAN+rVV10": [-0.2, 0.08, 0.36], "optB88-vdW": [-0.08, 0.2, 0.48]}, "log10_rate_constant_per_s": {"rev-vdW-DF2": [3.9, 6.3, 8.0], "r²SCAN+rVV10": [1.7, 4.5, 6.4], "optB88-vdW": [3.0, 5.5, 7.3], "range": [2.2, 1.8, 1.6]}, "unbound_at_this_structure_or_too_weakly_bound_for_a_rate_in": ["RPBE"]}, "in_rev-vdW-DF2": {"bonded": "Al to 1 Al and 1 Cu; C to 1 Al", "bonds_to_the_slab_Å": {"Al1–Cu(s)": [2.51], "Al1–Al(s)": [2.98], "C18–Al(s)": [2.19]}, "own_bonds_Å": {"Al1–C2": 2.01, "C2–C5": 1.53, "Al1–C9": 2.0, "C9–C12": 1.53, "C16–C18": 1.46, "C18–C20": 1.43, "Al1–C22": 2.35, "C20–C22": 1.41, "C16–C24": 1.39, "C22–C24": 1.44}, "bader_charge_e": -0.23, "bader_charges_e": {"Al1": 2.02, "C2": -0.64, "C5": 0.03, "C9": -0.64, "C12": 0.03, "C16": -0.15, "C18": -0.44, "C20": -0.06, "C22": -0.29, "C24": -0.05}, "work_function_eV": {"clean": 4.58, "with_it": 4.38}, "d_band_centre_of_the_bonded_atoms_when_clean_eV": -3.3, "largest_move_of_a_slab_atom_Å": 0.18, "wavenumbers_cm-1": "24 43 47 59 69 76 83 94 116 125 134 138 153 207 210 225 233 251 322 503 552 566 584 598 617 715 759 767 817 825 858 874 885 896 918 929 970 980 996 1002 1036 1052 1107 1145 1155 1206 1210 1227 1325 1356 1357 1360 1382 1387 1398 1419 1442 1443 1446 1457 2860 2878 2883 2908 2915 2916 2938 2963 2969 2983 2986 3082 3093 3130 3137", "poses_and_their_eV_above_it_on_the_structures_mesh": [["Al to 1 Al and 1 Cu; C to 1 Al", 0.0], ["Al to 1 Al and 1 Cu; C to 1 Al (×2)", 0.0], ["Al to 1 Al and 1 Cu; C to 1 Al (×2)", 0.02]], "structure_Å": "Al1 0.00 0.00 2.16; C2 1.07 1.34 3.20; H3 0.45 2.25 3.22; H4 1.10 0.98 4.25; C5 2.49 1.70 2.75; H6 2.97 2.44 3.40; H7 3.16 0.82 2.71; H8 2.49 2.12 1.73; C9 -1.94 -0.05 2.63; H10 -2.43 -0.91 2.15; H11 -2.38 0.85 2.15; C12 -2.26 -0.03 4.13; H13 -1.79 0.83 4.64; H14 -1.91 -0.94 4.64; H15 -3.35 0.04 4.33; C16 2.24 -3.18 2.20; H17 3.19 -3.58 1.82; C18 0.93 -3.78 2.02; H19 0.76 -4.84 1.78; C20 0.00 -3.00 2.76; H21 -1.06 -3.21 2.87; C22 0.70 -1.92 3.33; H23 0.31 -1.29 4.14; C24 2.09 -2.05 2.99; H25 2.89 -1.37 3.29; Cu(s) 0.37 -0.51 -0.27; Al(s) 0.34 1.95 -0.06; Al(s) 0.91 -2.84 0.05"}, "run_times": ["a search for a fragment's poses with the learned potential PET-MAD (121 atoms): 2,170 s on 16 vCPUs (Intel Xeon).", "relaxations with a learned potential, and not DFT (121 atoms): 33 s on one shared H100.", "rev-vdW-DF2 relaxation of a slab, 5 runs (96 to 121 atoms): 142 to 1,058 s each on 16 vCPUs (Intel Xeon).", "rev-vdW-DF2 single point on a slab, with a search for lower electronic states, 4 runs (96 to 121 atoms): 40 to 492 s each on 16 vCPUs (AMD EPYC, Intel Xeon).", "r²SCAN+rVV10 single point on a slab, with a search for lower electronic states, 2 runs (96 to 121 atoms): 136 to 348 s each on 16 vCPUs (Intel Xeon).", "optB88-vdW single point on a slab, with a search for lower electronic states, 2 runs (96 to 121 atoms): 31 to 114 s each on 16 vCPUs (AMD EPYC, Intel Xeon).", "RPBE single point on a slab, with a search for lower electronic states, 2 runs (96 to 121 atoms): 27 to 32 s each on 16 vCPUs (AMD EPYC).", "rev-vdW-DF2 force constants of an adsorbate by finite differences in the DFT code, 5 runs (121 atoms): 546 to 2,299 s each on 16 vCPUs (AMD EPYC, Intel Xeon)."]}